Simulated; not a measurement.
{"formula": "PrIrP", "space_group": "I4_1md", "property": "electric field gradients and quadrupole couplings", "method": {"name": "r²SCAN", "program": "our DFT code", "known_error": "These runs use's own PAW data, which differ from the ground state's."}, "notes": ["The gradients are for atoms at rest. Vzz is the tensor's principal value of largest size. A coupling is the size of eQVzz/h, for the isotope's tabulated quadrupole moment Q (Stone, IAEA, INDC(NDS)-0833, 2021).", "Spin–orbit coupling is left out, which can move the gradients at and beside Ir. In our tests it moved some heavy elements' by next to nothing, and Bi's in Bi₂Se₃ by over half.", "In our tests on five metals of lanthanides with 4f in the core, each relaxed in both codes, our DFT code's and VASP's gradients at atoms other than the lanthanide and Pt differed by up to a quarter, and small ones and their asymmetries by more.", "Any hyperfine field from the 4f moments of Pr is left out.", "The remaining notes are on the crystal's structure and ground state.", "A real form can lie above another if it is made at high pressure or temperature. DFT can also misrank two forms, as r²SCAN puts rutile above anatase, and hcp Co above bcc.", "Pr is calculated as trivalent, with its 4f electrons held in the core, so their moment and levels are left out. Its PAW file is pslibrary's, regenerated with an added f projector that was set by agreement with VASP.", "The ground state's values with spin–orbit coupling are our DFT code's without it, plus the changes that VASP finds in r²SCAN, since our DFT code can't add it with our PAW files that hold 4f electrons in the core."], "caution": "Some of these results are doubtful; see the notes after them.", "structure": {"cell": {"a": 4.136, "c": 14.181}, "sites": [["Pr", "4a", 0, 0, 0], ["Ir", "4a", 0, 0, 0.4114], ["P", "4a", 0, 0, 0.5792]], "relaxed_in": "r²SCAN", "starting_structure": "a calculated one from the Materials Project"}, "values": {"sites": {"Pr": {"Vzz_1e21_V_per_m2": null}, "Ir": {"Vzz_1e21_V_per_m2": 39.1, "asymmetry": 0.17, "Vzz_axis": "at right angles to c", "isotope": "191Ir", "quadrupole_coupling_size_MHz": 772, "highest_NQR_line_MHz": 388}, "P": {"Vzz_1e21_V_per_m2": -0.56, "asymmetry": 0.18}}}, "ground_state": {"method": "r²SCAN", "program": "our DFT code", "energy_above_hull_meV_per_atom": 58, "magnetic_order_without_4f_moments": "none"}, "notes_on_the_results": {"notes": ["In 10²¹ V/m², Vzz comes out as −3.26 (asymmetry 0.18) at Pr. That isn't given as a value, since the 4f electrons are frozen as a round shell, which leaves out their own gradient.", "By Löwdin's projections in our DFT code, Ir's d orbitals hold 8.16 electrons, and dxy + dx²−y² − (dxz + dyz)/2 − dz² is −0.22, with z along the axis of Vzz. These counts move charge from anions to cations, so they compare only between sites with like neighbours, and to about 0.03 electron. A positive imbalance makes Vzz more positive, but uneven p orbitals, which aren't counted, often outweigh it.", "The gradient at Ir is less sure than the known error says.", "At P, a coarser mesh of k-points may change the gradient by up to a quarter, or by 0.04 × 10²¹ V/m² where it is small.", "The remaining notes are on the crystal's structure and ground state.", "The crystal lies 58 meV per atom above another structure of this formula, one from Alexandria in space group P2_13."]}, "run_times": {"this_property": ["Our DFT code, r²SCAN single point with electric field gradients (6 atoms, 3,200 k-points): 52 s on 4 vCPUs (Intel Xeon).", "Our DFT code, r²SCAN single point with electric field gradients on a coarser k-mesh as a check (6 atoms, 1,728 k-points): 34 s on 4 vCPUs (Intel Xeon).", "Our DFT code, r²SCAN single point (6 atoms, 800 k-points): 15 s on 4 vCPUs (AMD EPYC).", "Together these used 6.7 vCPU-minutes."]}}